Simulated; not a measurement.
{"formula": "In2O3", "space_group": "R-3c", "property": "point defect", "of": {"defect": "N on O's site"}, "method": {"name": "r²SCAN supercell at one k-point, searched from several starting structures in PBEsol, relaxed in VASP, given its energies by single points in our DFT code, corrected for its size, and set against HSE06's band edges", "program": "VASP 6.6.1 for the supercells' structures, with our DFT code for their energies, our DFT code for the band edges and the permittivity, and pydefect 0.10.1 for the correction", "known_error": "Twenty-four acceptors' levels were 0.26 eV from measured ones on average, and mostly too deep; formation energies were 0.5 eV off for Schottky and Frenkel pairs, nearly all in halides, and a like calculation of neutral oxygen vacancies was 0.8 eV off. All those tests but the oxygen vacancies' had VASP's energies for the supercells, and not our DFT code's. The cells weren't relaxed again in our DFT code, which would usually change the energies only slightly. A capture's relaxation and emission peak are more sensitive to that."}, "notes": ["Charges from +3 to −1 were calculated, in a supercell of 60 atoms whose images lie 9.7 Å apart. There, at one mean-value k-point, away from Γ, VASP relaxed 17 defect structures with PBEsol, and then, with r²SCAN, the best at each charge that the defect held. A relaxation stops, often at its first step in the second functional, once it is predicted to gain under 4 meV more in the first or 8 meV in the second, and that gain is counted. One that runs out of steps may have up to 50 meV left. The size correction (after Kumagai and Oba) uses a static permittivity of 11.1 to 14.0 by axis.", "The remaining notes are on the crystal's structure and ground state.", "The measured crystal that matches it was made under high pressure, and may be only metastable at normal pressure.", "A real form can lie above another if it is made at high pressure or temperature. DFT can also misrank two forms, as r²SCAN puts rutile above anatase, and hcp Co above bcc.", "The gap of an oxide of Zn, Cd, In or tetravalent Sn in r²SCAN is often half the real one."], "caution": "Some of these results are doubtful; see the notes after them.", "values": {"host_band_gap_eV": 2.74, "stable_charges": null, "transition_levels": [{"charges": "+3/+2", "above_valence_band_eV": null, "below_conduction_band_eV": null}, {"charges": "+2/+1", "above_valence_band_eV": null, "below_conduction_band_eV": null}, {"charges": "+1/0", "above_valence_band_eV": null, "below_conduction_band_eV": null}, {"charges": "0/-1", "above_valence_band_eV": 2.24, "below_conduction_band_eV": 0.5}], "formation_energy_with_fermi_level_at_valence_band_top_eV": {"+3": null, "+2": null, "+1": null, "0": 3.0, "-1": 5.24}, "formation_energy_with_fermi_level_in_mid_gap_eV": null, "growth_for_these_energies": {"favours_the_defect": "most", "chemical_potentials_from_elements_at_0_K_eV": {"N": -1.03, "O": -2.96}, "in_equilibrium_with": ["N₂ gas at 1000 K and 1 bar", "solid InO from Alexandria"]}, "unpaired_electrons": {"+3": null, "+2": null, "+1": 0, "0": 1, "-1": 0}, "capture_of_a_carrier": {"charge_before": -1, "captures": "hole", "zero_phonon_line_eV": 2.24, "relaxation_energy_eV": 0.77, "mean_phonon_energy_meV": 45, "huang_rhys_factor": 17.2, "classical_barrier_to_nonradiative_capture_eV": 0.71, "emission_peak_if_radiative_eV": 1.47, "emission_width_at_300_K_eV": 0.52}}, "structure": {"cell": {"a": 5.508, "c": 14.561}, "sites": [["In", "12c", 0, 0, 0.143], ["O", "18e", 0.2966, 0, 0.25]], "relaxed_in": "r²SCAN", "starting_structure": "a measured one from the Crystallography Open Database"}, "ground_state": {"method": "r²SCAN", "program": "our DFT code", "energy_above_hull_meV_per_atom": 21, "magnetic_order": "none"}, "notes_on_the_results": {"notes": ["Aligned by the mean electrostatic potential, HSE06's valence-band top lies 0.75 eV below r²SCAN's, and its conduction-band bottom 0.17 eV above r²SCAN's, whose gap is 1.81 eV with the supercell's settings. Unless it is said below, a deep level stays put while those edges move, so its depth changes by that edge's shift.", "The formation energies and levels are from single points in our DFT code with r²SCAN, at the same k-point, on the structures that VASP relaxed: the perfect cell's and the defect's at charges of +3, +2, +1, 0 and −1. The elements' energies are our DFT code's too, as the chemical potentials are. The structures, the spins, the orbitals that decide which states count and the relaxation that follows a capture are VASP's. So are r²SCAN's own gap and band edges above, and the energy by which the perfect crystal traps a carrier, which therefore compares only roughly with the energies here.", "At a charge of −1, it has 4 In at 2.09 to 2.18 Å, where O had 4 In at 2.13 to 2.26 Å. At a charge of 0, with one unpaired electron and 73% of the atoms' spin on one N, it has 4 In at 2.14 to 2.30 Å, where O had 4 In at 2.13 to 2.26 Å. At a charge of +2, with one unpaired electron and 64% of the atoms' spin on one N, it has 1 O at 1.39 Å and 2 In at 2.14 to 2.25 Å, where O had 4 In at 2.13 to 2.26 Å (of which 2 In are now 2.64 to 3.59 Å away), and lies 1.2 Å off the site. At a charge of +3, with two unpaired electrons and 80% of the atoms' spin on one N and one O, it has 1 O at 1.28 Å and 1 In at 2.28 Å, where O had 4 In at 2.13 to 2.26 Å (of which 3 In are now 2.36 to 3.65 Å away), and lies 1.3 Å off the site, and one O atom has moved 0.8 Å towards the defect's site.", "At a charge of −1 the defect can capture a hole from the valence-band top, which frees 2.24 eV. The atoms then move, by 2.3 amu^½ Å in mass-weighted distance, and give 0.77 eV to phonons, so the emission peaks at 1.47 eV. Of that relaxation, 0.28 eV is the correction for the cell's size, mostly for the ions' polarisation beyond it. The motion and its forces are only those within the cell. By the forces that set off that motion, the phonons' mean energy is 45 meV, and so the Huang–Rhys factor is 17. That makes the band 0.44 eV wide at half its height in the cold, and 0.52 eV at 300 K. The two states' parabolas cross 0.71 eV up, which is the classical barrier to capture without light. Any error in HSE06's gap passes into these energies. Stiff modes rule the phonons' mean energy, so the Huang–Rhys factor is a lower bound. The hole is taken from its band's edge, though by this method it first traps itself in this crystal, by 0.34 eV, which would lower the zero-phonon line by as much. In our tests in GaN, this method's emission peaks were 0.15 to 0.9 eV too low.", "The closed shell at a charge of +1 came out unstable beside a stable open one, from whose structure it wasn't started. So a lower form or spin of it may have been missed, and its energy and levels aren't settled. That charge may be the lowest in mid-gap, so the energy there isn't settled.", "These numbers aren't settled, and are only for information. With the Fermi level at the valence-band top, the formation energy came out at 1.93 eV at a charge of +1.", "N₂ and O₂ are taken as no richer than at 1000 K and 1 bar, and all else is at 0 K. With the Fermi level near enough to the valence-band top its energy is below zero, so it would form until it had pushed the Fermi level back.", "Its structure at a charge of +1 isn't described here, and may differ by bonds that are broken or made. No charge more positive than +3 was calculated, though it may reach one, so a level may be missing, and the formation energy too high. Each charge's spin was chosen in PBEsol, at a k-point that splits degenerate levels, so a higher one may be the true one. Only the nearest neighbours are listed, so longer bonds may be left out. HSE06 often makes so wide a gap too narrow, by a few tenths of an eV or, in the widest, by over 2 eV, so levels may lie further from one edge or both than is given, and one just inside the true gap may be missed. The edges' error also passes into the formation energies of charged states, and of those with a shallow or localised carrier.", "With two or more holes, this defect may have a lower structure than the search found, since the atoms around it can then bond or move in more ways than were tried. So the values that this is likeliest to change aren't given, and the others are for the structures that were found.", "The remaining notes are on the crystal's structure and ground state.", "The crystal lies 21 meV per atom above another structure of this formula, a measured one (COD 2310009) in space group Ia-3."]}, "run_times": {"this_property": ["Our DFT code, r²SCAN single point, 7 runs: from 6 s (10 atoms, 4×4×4 k-mesh) to 25 s (60 atoms, 1 k-point, spin-polarised, charged cell) on 4 vCPUs (Intel Xeon), summing to 1.8 min.", "Our DFT code, HSE06 single point with band energies, 2 runs (10 atoms, 4×4×4 k-mesh, bands at 1 k-point): 9 to 13 s each on 16 vCPUs (AMD EPYC).", "Our DFT code, r²SCAN single point with band energies (10 atoms, 196 k-points, bands at 4 k-points): 11 s on 4 vCPUs (Intel Xeon).", "Our DFT code, r²SCAN DFPT Γ-point phonons, permittivity and Born charges with their ground state (10 atoms, 5×5×5 k-mesh, further k-points of its own for the field's response): 52 s on 4 vCPUs (Intel Xeon 6975P-C).", "pydefect, finite-size charge corrections, 19 runs: 2 s each on 4 vCPUs, summing to 38 s.", "Its runs, timed or not, include those on the perfect crystal, and any on an element, but not those behind its hull of competing phases."]}}